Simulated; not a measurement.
{"formula": "Ni4PtGa", "space_group": "Imma", "property": "plasma frequency and Fermi velocity", "method": {"name": "r²SCAN", "program": "The DFT code and BoltzTraP2 26.3.1", "known_error": "In our tests on 28 metals, its plasma frequencies missed the measured ones by 13% in the median and were mostly too high, most of all in the magnets Fe and FeSn, at 1.7 and 2.6 times the measured."}, "notes": ["BoltzTraP2 interpolated the bands from 14700 irreducible k-points. The sums over the Fermi surface are at 300 K, without spin–orbit coupling. The plasma frequency is Drude's, unscreened. All electrons are taken to have one mean free path λ, which isn't calculated. Correlations that make electrons heavier are left out.", "These are the figures of the magnetic order that is given, and can change much with that order.", "The remaining notes are on the crystal's structure and ground state.", "r²SCAN can give a metal moments that are too large, or that the real one lacks, and can choose the wrong order."], "structure": {"cell": {"a": 4.184, "b": 15.613, "c": 4.388}, "sites": [["Ni", "8h", 0, 0.0837, 0.446], ["Ni", "8h", 0, 0.1618, 0.9318], ["Pt", "4e", 0, 0.25, 0.4451], ["Ga", "4a", 0, 0, 0]], "relaxed_in": "r²SCAN", "starting_structure": "a calculated one from the Alexandria database"}, "values": {"plasma_frequency_eV": 4.14, "rms_fermi_velocity_1e5_m_per_s": 3.03, "resistivity_times_mean_free_path_1e-16_ohm_m2": 11.4, "lowest_plasma_frequency_eV": 3.52, "highest_plasma_frequency_eV": 4.49, "resistivity_times_mean_free_path_along_best_axis_1e-16_ohm_m2": 8.66, "resistivity_times_mean_free_path_along_worst_axis_1e-16_ohm_m2": 17.3, "spin_polarisation_of_current_percent": 55}, "ground_state": {"method": "r²SCAN", "program": "dft", "energy_above_hull_meV_per_atom": 115, "magnetic_order": "ferromagnetic"}, "notes_on_the_results": {"notes": ["The plasma frequency is 4.49 eV along a, 4.33 along c and 3.52 along b, with a root mean square of 4.14.", "The resistivity times λ is 8.66 × 10⁻¹⁶ Ω m² along a, 11.2 along c and 17.3 along b, with a harmonic mean of 11.4.", "The mean plasma frequency is 3.64 eV for the majority spin and 1.96 eV for the minority spin, which add in squares. In these sums the two spins have 0.17 and 0.68 states per eV and atom, with root-mean-square velocities of 5.92 and 1.61 × 10⁵ m/s. With one relaxation time, the current's spin polarisation is 55%, in favour of the majority spin."]}, "run_times": {"this_property": ["r²SCAN single point with band energies, 66 runs (12 atoms, 720 k-points, spin-polarised): from 30 s (bands at 278 k-points) to 2.2 min (bands at 387 k-points) on 16 vCPUs, summing to 71 min.", "BoltzTraP2, band interpolation and Boltzmann transport, 4 runs (12 atoms): from 9 s (21 bands, 278 irreducible k-points) to 28 s (22 bands, 1,734 irreducible k-points) on 4 vCPUs (AMD EPYC), summing to 65 s.", "BoltzTraP2, band interpolation and Boltzmann transport, 2 runs (12 atoms, 22 bands): 1.8 min (5,117 irreducible k-points) and 11 min (14,700 irreducible k-points) on 32 vCPUs (AMD EPYC).", "Together these used 26 vCPU-hours."]}}